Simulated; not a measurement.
{"formula": "RbLiNpBr6", "space_group": "P-31c", "property": "Bader charges", "method": {"name": "r²SCAN+U (U = 1 eV on Np), with Bader's analysis of the density", "program": "our DFT code", "known_error": "In our tests on over 100 crystals, our DFT code's and VASP's mean charges of an element differed by 0.01 e in the median, and by about 0.3 e at most, in perchlorates, where our DFT code's match a calculation with all the electrons."}, "notes": ["A Bader charge is not an oxidation state: in a salt it's usually smaller, and in an alloy it also counts how the atoms share the space.", "Our own script averages the atoms' charges, and gives any maximum of the density on a bond between two like atoms of a non-metal or metalloid to those atoms.", "The values leave out spin–orbit coupling.", "The remaining notes are on the crystal's structure and ground state.", "The ground state's moments on neptunium are the spins alone, without the orbital moments that spin–orbit coupling brings. The real moments on neptunium, and their order, may be quite different, or they may vanish.", "With spin–orbit coupling a gap in r²SCAN+U is usually too narrow, so it needn't be nearer the real one than the gap without.", "r²SCAN+U can choose the wrong magnetic order, or give one to a crystal that really has none."], "caution": "The crystal's structure or ground state is in some doubt; see the notes after the results.", "values": {"mean_charges_e": {"Rb": 0.88, "Li": 0.92, "Np": 2.19, "Br": -0.67}, "mean_basin_volumes_Å3": {"Rb": 30.0, "Li": 4.0, "Np": 19.6, "Br": 42.1}}, "structure": {"cell": {"a": 7.128, "c": 15.408}, "sites": [["Rb", "2b", 0, 0, 0], ["Li", "2c", "1/3", "2/3", 0.25], ["Np", "2d", "2/3", "1/3", 0.25], ["Br", "12i", -0.0007, 0.3638, 0.647]], "relaxed_in": "r²SCAN+U (U = 1 eV on Np)", "starting_structure": "a calculated one from the Alexandria database"}, "ground_state": {"method": "r²SCAN+U", "program": "our DFT code", "energy_above_hull_meV_per_atom": 16, "magnetic_order": "ferromagnetic", "kind_of_order_is_decided_in_this_method": false}, "notes_on_the_results": {"notes": ["The basins leave out 10% of the cell, where the density is under 0.001 electrons per bohr³.", "The remaining notes are on the crystal's structure and ground state.", "The magnetic order is undecided, since the lowest states are too close to rank with confidence. The spins lie 7.1 Å or more apart and hardly couple, so they would be paramagnetic at all but the lowest temperatures."]}, "run_times": {"this_property": ["Our DFT code, r²SCAN+U single point with Bader charges (18 atoms, 75 k-points, spin-polarised): 47 s on 16 vCPUs (Intel Xeon)."]}}